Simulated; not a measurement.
{"formula": "KLi6BiO6", "space_group": "R-3m", "property": "relaxed structure and formation energy", "method": {"name": "r²SCAN", "program": "dft", "known_error": "On oxides and halides in our tests, it missed measured formation enthalpies by 0.07 eV per atom and volumes by 1% on average. Its competing phases and elements may have used any of our builds. Put on one zero, their energies agreed within 0.13 meV per atom in nine of ten, but about one magnetic run in fifty ended in another state."}, "notes": ["A learned potential took the relaxation's first steps, and DFT finished it. No distortion of lower symmetry was looked for, except any that an order of spins or orbitals brings, so the crystal may be unstable against one.", "The values with spin–orbit coupling rest on a further run, with no atom moved. All the others leave it out. In our tests on four compounds of Pb, formation energies lay 0.12 eV per atom below measured enthalpies on average without the coupling, and 0.03 below with it.", "The hull is built from a list of measured and predicted phases of these elements, in the same method. Most of those were relaxed by a learned potential and then loosely by DFT, which in a few left the potential's cell as it was.", "Without spin–orbit coupling, which lowers free atoms of Tl, Pb, Bi and Po, the cohesive energy is too high.", "The formation energy is relative to bcc K, bcc Li, rhombohedral Bi and O₂ molecules.", "Our list of phases has no other structure of this formula, so none was compared.", "The gap in r²SCAN is typically 20 to 30% too narrow, by our tests."], "values": {"formation_energy_eV_per_atom": -1.839, "energy_above_hull_meV_per_atom": 0, "cohesive_energy_eV_per_atom": 3.96, "band_gap_eV": 2.32, "gap_is_direct": true, "least_direct_gap_eV": 2.32, "density_g_per_cm3": 4.32, "volume_Å3_per_atom": 10.6, "magnetic_order": "none", "formation_energy_with_spin_orbit_eV_per_atom": -1.806, "band_gap_with_spin_orbit_eV": 2.36, "least_direct_gap_with_spin_orbit_eV": 2.36, "dimensions_of_bonding": 3, "is_polar": false, "nearest_neighbours_Å": {"Li–O": 1.94, "Bi–O": 2.13, "K–Li": 3.01}, "neighbours": {"K": "12 Li at 3.01 Å and 12 O (6 at 3.05 and 6 at 3.09 Å) [distorted KO₁₂ icosahedron]", "Li": "4 O (2 at 1.94 and 2 at 1.97 Å), 5 Li (2 at 2.43, 1 at 2.61 and 2 at 2.90 Å), 1 Bi at 2.90 Å and 2 K at 3.01 Å", "Bi": "6 O at 2.13 Å [BiO₆ octahedron, angles 86 to 94°]", "O": "4 Li (2 at 1.94 and 2 at 1.97 Å), 1 Bi at 2.13 Å and 2 K at 3.05 and 3.09 Å"}, "shortest_distances_of_other_pairs_Å": {"K–Bi": 3.64}, "lowest_mixture_of_other_formulas": [{"formula": "Li7BiO6", "space_group": "P1", "share_of_atoms": 0.667, "formation_energy_eV_per_atom": -1.826, "structure_is_from": "the Materials Project"}, {"formula": "K3BiO4", "space_group": "P-1", "share_of_atoms": 0.191, "formation_energy_eV_per_atom": -1.434, "structure_is_from": "the Materials Project"}, {"formula": "Li2O", "space_group": "Fm-3m", "share_of_atoms": 0.143, "formation_energy_eV_per_atom": -1.982, "structure_is_from": "the Materials Project"}], "energy_above_that_mixture_meV_per_atom": -66}, "measured": ["Measured at 293 K: a = 8.416 Å and c = 7.294 Å (Acta Chemica Scandinavica, 1991; COD 1559515). The relaxed volume is 0.5% smaller. In the measured cell, the relaxed fractional coordinates put every atom within 0.02 Å of its measured place.", "Measured: volume 10.65 Å³/atom (293 K, diffraction)."], "structure": {"cell": {"a": 8.399, "c": 7.287}, "sites": [["K", "3a", 0, 0, 0], ["Li", "18g", 0.3448, 0, 0.5], ["Bi", "3b", 0, 0, 0.5], ["O", "18h", 0.1237, 0.8763, 0.6557]], "relaxed_in": "r²SCAN", "before_relaxation": {"source": "a measured one from the Crystallography Open Database", "space_group": "R-3m", "cell": {"a": 8.416, "c": 7.294}, "sites": [["K", "3a", 0, 0, 0], ["Li", "18g", 0.3451, 0, 0.5], ["Bi", "3b", 0, 0, 0.5], ["O", "18h", 0.1226, 0.8774, 0.6555]]}}, "notes_on_the_results": {"notes": ["Through its 4 O, Li shares edges with 3 Li and 1 Bi, and corners with 6 Li (Li–O–Li 95 to 140°) and 2 Bi. Through its 6 O, Bi shares edges with 6 Li, and corners with 12 Li. That count leaves out K.", "The relaxed crystal is itself among the listed phases, one from the Materials Project, and the Materials Project or the COD lists a sample in its space group.", "No moments survive from a start with parallel spins.", "The band gap is direct, at Γ."]}, "run_times": {"relaxation_and_ground_state": ["r²SCAN single point, 3 runs (14 atoms): from 5 s (54 k-points) to 9 s (7×7×7 k-mesh) on 4 vCPUs (AMD EPYC), summing to 22 s.", "r²SCAN relaxation (14 atoms, 80 k-points, 6 steps): 10 s on 4 vCPUs (AMD EPYC).", "r²SCAN single point with band energies, 2 runs (14 atoms, 80 k-points): 5 s (bands at 3 k-points) and 10 s (bands at 64 k-points) on 4 vCPUs (AMD EPYC).", "r²SCAN+SOC single point with band energies (14 atoms, 54 k-points, bands at 8 k-points): 6 s on 16 vCPUs (AMD EPYC).", "Together these used 4.7 vCPU-minutes."]}}